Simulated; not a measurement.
{"title": "HCl splitting its H–Cl bond, from starts over Ti and O, on bare anatase TiO₂(101)", "sort": "an etchant's dissociation", "process": "chemical etching, by neutral molecules or atoms in a vacuum, with no ions, light or solvent", "equation": "the surface + HCl(g) → Cl (on 1 Ti) + H (on 1 O)", "notation": "A star marks an atom that is bound to the rest of the solid, a dot a dangling bond, and (g) one molecule or atom in the gas.", "surface": "bare anatase TiO₂(101).", "molecules": ["HCl, hydrogen chloride"], "series": [{"series": "A molecule parts over two of the surface's atoms (the proton's relay: none; the surface: bare anatase TiO₂(101); the atoms to which its halves are drawn: Ti and O)", "what_changes": "the etchant", "here": "HCl"}, {"series": "A molecule parts over two of the surface's atoms (the etchant: HCl; the proton's relay: none; the atoms to which its halves are drawn: a cation and O)", "what_changes": "the surface and its site", "here": "bare anatase TiO₂(101); Ti and O"}, {"series": "A molecule parts over two of the surface's atoms (the etchant: HCl; the proton's relay: none; the surface: bare anatase TiO₂(101); the atoms to which its halves are drawn: Ti and O; the earlier steps' gas: HCl)", "what_changes": "the number of earlier steps on that atom", "here": "0"}], "method": {"slab": "The slab was cut from the bulk crystal, with 4 corrugated layers, of which the lowest is held. Its back is bare and relaxed. For this record DFT relaxed all but the 36 held atoms of the slab's 144 (Ti₄₈O₉₆), in a periodic cell of 11.33 by 10.25 Å at 90° (1.16 nm²) that is 27.5 Å high.", "dft": "Plane-wave PAW DFT, with a cutoff of 540 eV (around which the plane waves fade out), the Γ point alone, Gaussian smearing of 0.01 eV and a dipole correction. Each gas is one molecule in a box, at the same cutoff. Structures were converged on r²SCAN+rVV10's own forces, to 0.03 eV/Å unless a doubt says otherwise, by our optimiser, in which a learned potential only chooses the next point. Each energy is then a single point with a search for lower electronic states, magnetic ones included. The values in HSE06-D3(BJ), rev-vdW-DF2, RPBE and ωB97M-V are such single points on r²SCAN+rVV10's structures, and not those methods' own minima or saddles. RPBE has no dispersion term, so can put a state that dispersion binds, as it does a large adsorbed molecule, far too high.", "search": "Paths were searched with the potential PET-MAD (PET-MAD-S 1.6, learned from r²SCAN without spin), with D3(BJ) added. From 3 choices of reacting atoms it relaxed 101 poses with the bonds half made, tried to climb from 7 of them to saddles, and drove the bonds from 10 other starts, and found 17 paths, repeats included. The choices were of these sorts: over two bonded atoms; over two atoms that aren't bonded. 4 of the lowest paths were then tried in DFT. The record gives one that runs downhill from the gas if there is one, and otherwise the lowest, preferring those without side reactions. Each saddle has a negative curvature in DFT, and was followed down on both sides. A lower path, or another reaction altogether, may exist. Any barrier between the gas and the path's start wasn't searched for in DFT. Beside those counts, a second search from 26 new starts, with another learned potential, offered DFT two further paths.", "zero_point_terms": "They are harmonic, from the vibrations of 11 atoms at and around the reacting bonds, with all the others held.", "warnings": "The optimiser's points go through the program's interface for dynamics, which can warn of a trajectory's energy whenever the search jumps to an unrelated structure. A real change of electronic state at a given structure shows against its single point, and is then listed as a doubt."}, "known_errors": ["This sort of step hasn't been checked against measurements. Where 17 saddles from the same search were set against experiments, mostly for small molecules on silicon and metals, r²SCAN+rVV10's energy from the gas was off by 0.38 eV on average (70% of their mean size), and too low in 16.", "In a random 44 steps with a whole barrier, a harder search from another seed moved that by a mean 0.04 eV (3%), and lowered no highest saddle by over 0.05 eV, but in two it found only a barrier 0.3 or 0.5 eV (5 or 48%) higher. Of eight with a partial or stray path, it lowered one by 1.05 eV (75% of those barriers' mean). Of 11 with no barrier, it gave a saddle in one. ", "Energies are electronic ones, extrapolated to no smearing, with no zero-point, thermal or entropy terms and no spin–orbit coupling. They hold for this slab and coverage, and the slab's size wasn't varied for this case."], "reacting_bonds": {"mechanism_searched": "The molecule's Cl is drawn towards Ti, but may end elsewhere. Its H is drawn towards O, but may end elsewhere.", "site_and_mechanism": "over two atoms that aren't bonded", "bonds_to_break": ["Cl145–H146"], "pairs_that_the_search_drew_together": ["Ti133–Cl145", "O141–H146"]}, "outcome": "One saddle was found on the path.", "values": [{"quantity": "barrier", "definition": "The energy of the saddle less that of the path's start.", "eV": {"r²SCAN+rVV10": 0.02, "HSE06-D3(BJ)": 0.05, "rev-vdW-DF2": 0.03, "RPBE": 0.07, "ωB97M-V": 0.12}, "agreement": "The slab's 4 methods with dispersion span 0.10 eV.", "zero_point_term_to_add_eV": {"r²SCAN+rVV10": -0.05}}, {"quantity": "saddle's energy from the gas", "definition": "The energy of the saddle less that of the reactants apart. It's negative where the saddle lies below the gas's level.", "eV": {"r²SCAN+rVV10": -0.56, "HSE06-D3(BJ)": -0.52, "rev-vdW-DF2": -0.46, "RPBE": 0.05, "ωB97M-V": -0.41}, "agreement": "The slab's 4 methods with dispersion agree on the sign, and span 0.15 eV, or 27% of r²SCAN+rVV10's value. RPBE, without dispersion, has the opposite sign to r²SCAN+rVV10.", "zero_point_term_to_add_eV": {"r²SCAN+rVV10": 0.0}}, {"quantity": "reverse barrier", "definition": "The energy of the saddle less that of the path's end.", "eV": {"r²SCAN+rVV10": 0.51, "HSE06-D3(BJ)": 0.56, "rev-vdW-DF2": 0.43, "RPBE": 0.46, "ωB97M-V": 0.62}, "agreement": "The slab's 4 methods with dispersion span 0.19 eV, or 37% of r²SCAN+rVV10's value.", "zero_point_term_to_add_eV": {"r²SCAN+rVV10": -0.12}}, {"quantity": "adsorption energy", "definition": "The energy of the path's start less that of the reactants apart. It's negative where the gas binds, before it reacts. Only places near the reacting sites were searched.", "eV": {"r²SCAN+rVV10": -0.59, "HSE06-D3(BJ)": -0.57, "rev-vdW-DF2": -0.49, "RPBE": -0.02, "ωB97M-V": -0.53}, "agreement": "The slab's 4 methods with dispersion agree on the sign, and span 0.10 eV, or 17% of r²SCAN+rVV10's value.", "zero_point_term_to_add_eV": {"r²SCAN+rVV10": 0.05}}, {"quantity": "reaction energy", "definition": "The energy of the path's end less that of the reactants apart. It's negative where the step releases energy. The product is the minimum in which this path ends, and may not be the lowest.", "eV": {"r²SCAN+rVV10": -1.08, "HSE06-D3(BJ)": -1.08, "rev-vdW-DF2": -0.89, "RPBE": -0.41, "ωB97M-V": -1.02}, "agreement": "The slab's 4 methods with dispersion agree on the sign, and span 0.19 eV, or 18% of r²SCAN+rVV10's value. RPBE, without dispersion, has the same sign as r²SCAN+rVV10.", "zero_point_term_to_add_eV": {"r²SCAN+rVV10": 0.12}}], "rate_constants": {"about": "log₁₀ of rates in s⁻¹ over one saddle at one site, by harmonic transition-state theory. Each takes its method's energies, and r²SCAN+rVV10's quantum vibrations of the atoms that the zero-point terms cover, with those under 50 cm⁻¹ raised to that. The spread is that of the methods with dispersion. It isn't the whole error, since tunnelling, other paths, anharmonic motion and the other atoms' entropy are left out. None is given where a barrier is too low for the theory, or from a molecule that the method binds by under 3kT. They haven't been checked against measurements, and aren't rates of growth or etching.", "tables": [{"of": "From the path's start over the saddle. The molecule can desorb instead, so this doesn't rank gases by how readily they react.", "rates": [{"celsius": 25, "log10_per_second": {"r²SCAN+rVV10": null, "HSE06-D3(BJ)": null, "rev-vdW-DF2": null, "RPBE": null, "ωB97M-V": 11.1}}, {"celsius": 250, "log10_per_second": {"r²SCAN+rVV10": null, "HSE06-D3(BJ)": null, "rev-vdW-DF2": null, "RPBE": null, "ωB97M-V": 11.6}}, {"celsius": 600, "log10_per_second": {"r²SCAN+rVV10": null, "HSE06-D3(BJ)": null, "rev-vdW-DF2": null, "RPBE": null, "ωB97M-V": 11.9}}]}, {"of": "Backwards from the path's end over the saddle.", "rates": [{"celsius": 25, "log10_per_second": {"r²SCAN+rVV10": 5.8, "HSE06-D3(BJ)": 5.1, "rev-vdW-DF2": 7.2, "RPBE": 6.7, "ωB97M-V": 4.1}, "spread_in_decades": 3.1}, {"celsius": 250, "log10_per_second": {"r²SCAN+rVV10": 8.7, "HSE06-D3(BJ)": 8.3, "rev-vdW-DF2": 9.5, "RPBE": 9.2, "ωB97M-V": 7.7}, "spread_in_decades": 1.8}, {"celsius": 600, "log10_per_second": {"r²SCAN+rVV10": 10.2, "HSE06-D3(BJ)": 10.0, "rev-vdW-DF2": 10.7, "RPBE": 10.5, "ωB97M-V": 9.6}, "spread_in_decades": 1.1}]}]}, "notes": ["A separate search over sites and conformers found no product of this equation alone that lies more than 0.05 eV below this path's."], "states": {"about": "All of these are r²SCAN+rVV10's, unless a key names another method. An atom's number is its place in the cell, and a bonded neighbour is any atom within about 1.3 times the sum of the covalent radii, which at a saddle can be a mere contact. Energies count from the surface before the step, with any arriving gas far away. An imaginary wavenumber is from DFT's curvature along a direction that the optimiser's model gave, so its size is a lower limit. Stiff vibrations are the harmonic ones above 1300 cm⁻¹, of the atoms around the reacting bonds alone. A slab's gap and edges are those of the whole thin slab at its k-points, surface states and underside included, so they aren't the material's own. Where a molecule has no bound empty level, its LUMO is a state of its box. The dipole is the whole cell's, and is positive where its positive end is on top.", "in_order": [{"state": "the surface before the step", "is": "a minimum", "bonded_neighbours_Å": {"Ti133": "O109 1.77, O139 1.82, O127 1.97, O128 1.97, O123 2.03", "O141": "Ti135 1.82, Ti117 1.84"}, "bader_charges_e": {"Ti133": 2.29, "O141": -1.04}, "gap_eV": {"r²SCAN+rVV10": 2.89, "HSE06-D3(BJ)": 4.03}, "band_edges_from_the_vacuum_eV": {"r²SCAN+rVV10": {"highest_filled": -7.85, "lowest_empty": -4.96}, "HSE06-D3(BJ)": {"highest_filled": -8.58, "lowest_empty": -4.55}}, "dipole_e_Å": 0.0}, {"state": "the arriving gas", "is": "a molecule of HCl", "lengths_Å": {"Cl145–H146": 1.28}, "stiff_vibrations_per_cm": [2974], "bonded_neighbours_Å": {"Cl145": "H146 1.28", "H146": "Cl145 1.28"}, "bader_charges_e": {"Cl145": -0.29, "H146": 0.29}, "homo_lumo_gap_eV": {"r²SCAN+rVV10": 7.77, "HSE06-D3(BJ)": 8.29}}, {"state": "the path's start", "is": "a minimum", "energy_eV": -0.59, "lengths_Å": {"Cl145–H146": 1.32, "Ti133–Cl145": 2.85, "O141–H146": 1.8}, "stiff_vibrations_per_cm": [2359], "bonded_neighbours_Å": {"Ti133": "O109 1.81, O139 1.82, O127 1.96, O128 1.97, O123 2.04, Cl145 2.85", "O141": "Ti135 1.85, Ti117 1.89", "Cl145": "H146 1.32, Ti133 2.85", "H146": "Cl145 1.32"}, "bader_charges_e": {"Ti133": 2.31, "O141": -1.1, "Cl145": -0.4, "H146": 0.4, "sum over the atoms from the gas": 0.0}, "gap_eV": {"r²SCAN+rVV10": 2.88, "HSE06-D3(BJ)": 4.02}, "dipole_e_Å": -0.03}, {"state": "the saddle", "is": "a saddle", "energy_eV": -0.56, "lengths_Å": {"Cl145–H146": 1.43, "Ti133–Cl145": 2.75, "O141–H146": 1.42}, "imaginary_wavenumber_per_cm": 281, "bonded_neighbours_Å": {"Ti133": "O139 1.82, O109 1.84, O127 1.96, O128 1.98, O123 2.05, Cl145 2.75", "O141": "Ti135 1.87, Ti117 1.93", "Cl145": "H146 1.43, Ti133 2.75", "H146": "Cl145 1.43"}, "bader_charges_e": {"Ti133": 2.32, "O141": -1.13, "Cl145": -0.52, "H146": 0.48, "sum over the atoms from the gas": -0.04}, "gap_eV": {"r²SCAN+rVV10": 2.86, "HSE06-D3(BJ)": 3.97}, "dipole_e_Å": -0.14}, {"state": "the path's end", "is": "a minimum", "energy_eV": -1.08, "lengths_Å": {"Cl145–H146": 2.44, "Ti133–Cl145": 2.31, "O141–H146": 0.97}, "stiff_vibrations_per_cm": [3593], "bonded_neighbours_Å": {"Ti133": "O139 1.81, O127 1.95, O128 2.01, O109 2.04, O123 2.11, Cl145 2.31", "O141": "H146 0.97, Ti135 1.97, Ti117 2.05", "Cl145": "Ti133 2.31", "H146": "O141 0.97"}, "bader_charges_e": {"Ti133": 2.31, "O141": -1.24, "Cl145": -0.61, "H146": 0.63, "sum over the atoms from the gas": 0.02}, "gap_eV": {"r²SCAN+rVV10": 2.57, "HSE06-D3(BJ)": 3.56}, "dipole_e_Å": -0.18}]}, "structures": {"about": "Positions in Å of the reacting groups and the atoms that hold them, with the vacuum along +z. The minima and saddles are r²SCAN+rVV10's. The slab is periodic in its plane, so two bonded atoms may be printed a cell apart.", "the path's start": "O109 1.88 1.98 16.49; Ti117 3.77 -1.28 17.31; O123 1.88 -0.90 17.33; O127 -0.02 0.53 18.14; O128 3.79 0.54 18.08; Ti133 1.88 1.02 18.03; Ti135 3.76 -4.07 17.94; O139 1.89 2.65 18.85; O141 3.69 -2.44 18.80; Cl145 2.10 -0.39 20.50; H146 2.74 -1.39 19.91", "the saddle": "O109 1.87 1.99 16.52; Ti117 3.77 -1.24 17.26; O123 1.88 -0.88 17.28; O127 -0.02 0.53 18.16; O128 3.80 0.55 18.04; Ti133 1.88 1.01 18.08; Ti135 3.75 -4.05 17.94; O139 1.90 2.65 18.87; O141 3.64 -2.39 18.80; Cl145 2.19 -0.49 20.35; H146 2.90 -1.53 19.67", "the path's end": "O109 1.87 2.01 16.54; Ti117 3.73 -1.16 17.21; O123 1.88 -0.87 17.33; O127 -0.04 0.56 18.13; O128 3.80 0.58 18.03; Ti133 1.86 1.00 18.31; Ti135 3.75 -4.13 17.88; O139 1.88 2.71 18.89; O141 3.68 -2.41 18.84; Cl145 2.02 -0.04 20.36; H146 3.10 -2.06 19.54"}, "run_times": ["search for the step's paths with the learned potential PET-MAD and D3(BJ) (146 atoms): 697 s on 16 vCPUs (Intel Xeon).", "starts for a second search with the learned potential PET-MAD and D3(BJ) (146 atoms): 460 s on 8 vCPUs (AMD EPYC).", "searches for saddles and their ends with a learned potential, and not DFT (146 atoms): 8 s on one shared H100.", "single points on a second search's paths with the learned potential PET-MAD and D3(BJ) (146 atoms): 141 s on 4 vCPUs (AMD EPYC).", "r²SCAN+rVV10 relaxation, with the learned potential PET-MAD choosing the steps, 6 runs (144 to 146 atoms): 49 to 109 s each on 16 vCPUs (AMD EPYC).", "r²SCAN+rVV10 single point, with a search for lower electronic states, 9 runs (144 to 146 atoms): 75 to 171 s each on 16 vCPUs (AMD EPYC, Intel Xeon).", "r²SCAN+rVV10 relaxation of a molecule in the DFT code, with the learned potential PET-MAD choosing the steps (2 atoms): 11 s on 8 vCPUs (AMD EPYC).", "r²SCAN+rVV10 single point of a molecule in the DFT code, with a search for lower electronic states (2 atoms): 15 s on 8 vCPUs (AMD EPYC).", "r²SCAN+rVV10 search for saddles and their ends in the DFT code, with the learned potential PET-MAD choosing the steps (146 atoms): 838 s on 16 vCPUs (AMD EPYC).", "search for the lowest product with the learned potential PET-MAD and D3(BJ) (146 atoms): 343 s on 16 vCPUs (Intel Xeon).", "rev-vdW-DF2 single point of a molecule in the DFT code, with a search for lower electronic states (2 atoms): 12 s on 8 vCPUs (AMD EPYC).", "RPBE single point of a molecule in the DFT code, with a search for lower electronic states (2 atoms): 6 s on 8 vCPUs (AMD EPYC).", "HSE06-D3(BJ) single point of a molecule in the DFT code, with a search for lower electronic states (2 atoms): 14 s on 8 vCPUs (AMD EPYC).", "ωB97M-V single point of a molecule in the DFT code, with a search for lower electronic states (2 atoms): 33 s on 8 vCPUs (AMD EPYC).", "rev-vdW-DF2 single point, with a search for lower electronic states (144 atoms): 60 s on 16 vCPUs (AMD EPYC).", "RPBE single point, with a search for lower electronic states (144 atoms): 67 s on 16 vCPUs (AMD EPYC).", "HSE06-D3(BJ) single point, with a search for lower electronic states (144 atoms): 16 s on one H200.", "ωB97M-V single point, with a search for lower electronic states (144 atoms): 31 s on one H200.", "rev-vdW-DF2 single points on 3 structures in the DFT code, with a search for lower electronic states (146 atoms): 206 s on 16 vCPUs (AMD EPYC).", "RPBE single points on 3 structures in the DFT code, with a search for lower electronic states (146 atoms): 193 s on 16 vCPUs (AMD EPYC).", "HSE06-D3(BJ) single points on 3 structures in the DFT code, with a search for lower electronic states (146 atoms): 49 s on one H200.", "ωB97M-V single points on 3 structures in the DFT code, with a search for lower electronic states (146 atoms): 108 s on one H200.", "r²SCAN+rVV10 force constants by finite differences in the DFT code, 4 runs (144 to 146 atoms): 745 to 1,042 s each on 16 vCPUs (AMD EPYC).", "r²SCAN+rVV10 force constants by finite differences in the DFT code (2 atoms): 27 s on 8 vCPUs (AMD EPYC)."]}